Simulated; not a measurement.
{"formula": "La2N2Te", "space_group": "C2/c", "property": "electronic permittivity and Born charges", "method": {"name": "HSE06 perturbation theory, with the ions held, on the structure from r²SCAN", "program": "dft", "known_error": "In our tests of HSE06 on 19 crystals without moments, the electronic permittivity was typically 2% from the measured one, and at worst 35% too low."}, "notes": ["The indices and the reflectance, at normal incidence, hold well below the gap and above the vibrations, and the polarisability is by Clausius and Mossotti's relation. A single permittivity is a mean over directions, and the single index and the reflectance follow from the mean electronic permittivity. The principal indices are listed lowest first, and the birefringence is their spread.", "Tensors have x along a and y in the plane of a and b, and a Born tensor is that of the atom at its site's listed position, with a row for each direction of the field.", "The structure's stability wasn't tested in HSE06.", "The values leave out spin–orbit coupling."], "caution": "Some of these results are doubtful; see the notes after them.", "values": {"electronic_permittivity": 8.75, "refractive_index": 2.96, "principal_refractive_indices": [2.874, 2.989, 3.01], "birefringence": 0.136, "reflectance_below_the_gap": 0.245, "electronic_polarisability_Å3_per_formula_unit": 19.0, "electronic_permittivity_tensor": [[8.31, 0, -0.17], [0, 9.06, 0], [-0.17, 0, 8.89]], "born_charges_e": [{"site": "La", "mean": 4.17, "tensor": [[3.92, 0.26, -0.11], [0.31, 4.46, -0.32], [-0.15, -0.46, 4.14]]}, {"site": "N", "mean": -2.95, "tensor": [[-2.43, 0.52, 0.29], [0.5, -3.33, -0.08], [0.26, -0.33, -3.08]]}, {"site": "Te", "mean": -2.45, "tensor": [[-2.98, 0, -0.36], [0, -2.27, 0], [-0.21, 0, -2.12]]}]}, "structure": {"cell": {"a": 14.882, "b": 4.364, "c": 6.896, "beta": 100.18}, "sites": [["La", "8f", 0.1545, 0.2212, 0.1512], ["N", "8f", 0.2258, 0.3705, 0.5306], ["Te", "4e", 0, 0.7254, 0.25]], "relaxed_in": "r²SCAN", "starting_structure": "a calculated one from the Alexandria database"}, "ground_state": {"method": "r²SCAN", "program": "dft", "energy_above_hull_meV_per_atom": 32, "magnetic_order": "none"}, "notes_on_the_results": {"notes": ["Those differ slightly, which adds to the error of any difference between the runs, and can by itself fail a check.", "The field's first k-mesh was too coarse, so HSE06's response is from a finer one.", "Where the gap without exact exchange is narrow or closed, as it is here, HSE06's electronic permittivity can be far off.", "The remaining notes are on the crystal's structure and ground state.", "Without spin–orbit coupling, a narrow gap in r²SCAN of a compound of Sb, Te, Hg or Tl can be too wide as well as too narrow."]}, "run_times": {"this_property": ["HSE06 single point (10 atoms, 48 k-points): 16 s on 16 vCPUs (AMD EPYC).", "HSE06 DFPT permittivity and Born charges with their ground state (10 atoms, 48 k-points): 1.8 h on 32 vCPUs (AMD EPYC).", "r²SCAN DFPT permittivity and Born charges with their ground state (10 atoms, 48 k-points): 59 s on 16 vCPUs (AMD EPYC).", "r²SCAN DFPT permittivity and Born charges with their ground state (10 atoms, 120 k-points, further k-points of its own for the field's response): 31 s on 16 vCPUs (AMD EPYC).", "HSE06 DFPT permittivity and Born charges with their ground state (10 atoms, 162 k-points, further k-points of its own for the field's response): 5.0 min on 32 vCPUs (Intel Xeon).", "Together these used 59 vCPU-hours."]}}